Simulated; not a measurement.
{"formula": "C13H18BrNO", "space_group": "P2_1", "property": "effective masses", "method": {"name": "r²SCAN+rVV10 without spin–orbit coupling or phonons, as the bare bands' conductivity masses, averaged over each edge's carriers at 300 K", "program": "The DFT code and BoltzTraP2 26.3.1"}, "notes": ["A carrier's mass is the harmonic mean over directions.", "The distance to the next band is the least at one k-point, among the states within 0.1 eV of the edge.", "A density-of-states mass gives the effective density of states at 300 K, and can lie under the conductivity mass where a band isn't parabolic.", "Values are capped at 50 mₑ. A heavier mass is only rough, and the interpolation's noise can make it far too light.", "Coordinates of k are in the reciprocal axes of the conventional cell.", "The remaining notes are on the crystal's structure and ground state.", "In a crystal of molecules, the gap in r²SCAN+rVV10 was typically 35 to 45% narrower than by G₀W₀ in our tests."], "caution": "Some of these results are doubtful; see the notes after them.", "values": {"electron_mass_mₑ": 7.6, "electron_masses_by_direction_mₑ": {"at 3° from a": 4.4, "along b": 7.3, "at 3° from the normal to the ab plane": 30}, "electron_density_of_states_mass_mₑ": 5.9, "effective_density_of_conduction_states_at_300_K_per_cm3": 3.6e+20, "conduction_bottom_at": "zone-boundary point k = (0, 0, 0.5)", "distance_to_the_next_conduction_band_eV": 0.0, "hole_mass_mₑ": 41, "hole_masses_by_direction_mₑ": {"along b": 28, "along c": 29, "normal to the bc plane": "over 50"}, "hole_density_of_states_mass_mₑ": 20, "effective_density_of_valence_states_at_300_K_per_cm3": 2.3e+21, "valence_top_at": "Γ", "distance_to_the_next_valence_band_eV": 0.0}, "structure": {"cell": {"a": 8.826, "b": 7.134, "c": 9.756, "beta": 97.54}, "sites": [["C", "2a", 0.0221, 0, 0.3596], ["C", "2a", 0.0671, 0.1653, 0.2721], ["C", "2a", 0.0685, 0.7568, 0.8121], ["C", "2a", 0.0889, 0.3677, 0.7242], ["C", "2a", 0.0909, 0.7306, 0.9548], ["C", "2a", 0.1734, 0.8657, 0.7519], ["C", "2a", 0.2164, 0.4521, 0.2697], ["C", "2a", 0.2139, 0.8118, 0.037], ["C", "2a", 0.2967, 0.949, 0.8327], ["C", "2a", 0.301, 0.2241, 0.4315], ["C", "2a", 0.3153, 0.9206, 0.9747], ["C", "2a", 0.3385, 0.5509, 0.3689], ["C", "2a", 0.4084, 0.3923, 0.465], ["H", "2a", 0.0107, 0.6444, 1.0023], ["H", "2a", 0.0499, 0.3294, 0.8221], ["H", "2a", 0.0749, 0.4611, 0.4729], ["H", "2a", 0.0994, 0.2404, 0.6645], ["H", "2a", 0.128, 0.9215, 0.3939], ["H", "2a", 0.137, 0.1031, 0.1978], ["H", "2a", 0.1216, 0.5429, 0.2292], ["H", "2a", 0.1573, 0.8869, 0.6409], ["H", "2a", 0.2009, 0.4339, 0.7477], ["H", "2a", 0.2315, 0.7903, 0.1477], ["H", "2a", 0.2655, 0.3909, 0.1813], ["H", "2a", 0.2747, 0.1501, 0.5235], ["H", "2a", 0.285, 0.6554, 0.4285], ["H", "2a", 0.3517, 0.123, 0.3654], ["H", "2a", 0.3772, 0.0351, 0.7862], ["H", "2a", 0.4145, 0.433, 0.5735], ["H", "2a", 0.4223, 0.6224, 0.3147], ["H", "2a", 0.5241, 0.3569, 0.4458], ["O", "2a", 0.0399, 0.5698, 0.5241], ["N", "2a", 0.1608, 0.3043, 0.3557], ["Br", "2a", 0.4862, 0.0264, 0.0864]], "relaxed_in": "r²SCAN+rVV10", "starting_structure": "a measured one from the Crystallography Open Database"}, "ground_state": {"method": "r²SCAN+rVV10", "program": "dft", "energy_above_hull_meV_per_atom": 182, "magnetic_order": "none"}, "notes_on_the_results": {"notes": ["Holes, whose edge lies at Γ: 27.8 mₑ along b, 28.6 along c and 520 normal to the bc plane, with a harmonic mean of 41.2. Their density-of-states mass, with all bands and valleys, is 20.5 mₑ. At the edge's own wavevector, the next band lies 0.07 eV lower. Among the states within 0.1 eV of the edge, that vertical distance falls to zero.", "HSE06 puts the valence top at zone-boundary point k = (0.5, 0, 0), so the holes' masses may differ from these.", "The remaining notes are on the crystal's structure and ground state.", "Its volume ends 8% smaller than in the measured structure from which it began. The calculation leaves out thermal and zero-point expansion."], "on_the_method": {"known_error": "We have no test on crystals of molecules or on bands as narrow as its electrons' and holes', whose masses depend strongly on the functional, and whose real carriers often hop as small polarons."}}, "run_times": {"this_property": ["r²SCAN+rVV10 single point with band energies, 4 runs (68 atoms, 18 k-points): from 14 s (bands at 32 k-points) to 3.2 min (bands at 320 k-points) on 16 vCPUs, summing to 5.8 min.", "BoltzTraP2, band interpolation and Boltzmann transport (68 atoms, 9 bands, 211 irreducible k-points): 4 s on 4 vCPUs (AMD EPYC).", "Together these used 93 vCPU-minutes."]}}